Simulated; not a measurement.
{"material": "amorphous SiO₂/largely crystalline HfO₂ with an oxide layer of 50% Dy and 50% Ti", "family": "dipole layers between amorphous silica and largely crystalline hafnia", "design": {"dopant": "Dy", "codopant": "Ti", "share": 50}, "added_cations_1e14_per_cm2": {"Dy": 3.63, "Ti": 3.63}, "method": "Learned potentials made this structure. NEP89 quenched the two films, and PET-MAD relaxed them, and then, with every mass set to 25 u, melted the middle of the stack at 5000 K, held it at 3200 K for 4.5 ps, cooled it to 1400 K in 9 ps and then to 100 K, and relaxed it. r²SCAN in our DFT code at 500 eV (PAW, Γ point, dipole correction) then relaxed it for up to 12 steps, towards 0.12 eV/Å. Atoms tagged 0 stayed where the potentials put them, and those tagged 2 moved as one body. The undoped stacks' and crystalline oxides' values were calculated beforehand in our DFT code, with the same PAW files. A threshold shift is the vacuum step of a blank, which is the same stack with a layer of HfO₂, less this stack's. The learned potential is poor for open 4f shells, so it melted Y in place of Dy, and only the DFT relaxation tells the two apart. There Dy is trivalent, with its 4f electrons held in the core, so their levels are left out of the gap.", "check_against_measurements": "This method missed its check: for six elements, differences between mean shifts were 0.32 V off, where 0.25 was allowed and predicting no change gives 0.44. That supports a large change's direction, and not its size. The other quantities are unchecked. Measured with Dy alone, in other stacks: about −0.25 V from a 1 nm cap, of which an unknown share reached the interface (Van Elshocht et al., Journal of Vacuum Science and Technology B 27, 209, 2009). Measured with Ti alone, in other stacks: about +0.25 V for 1 nm of its oxide (Maeng et al., Applied Physics Letters 96, 082905, 2010).", "limits": "There is no silicon channel, gate metal or fixed charge, and the layer was put at the interface by hand. The potentials have no explicit long-range electrostatics. PET-MAD's energies favour large dipoles more than r²SCAN's do, so it probably exaggerates differences between layers. The slab's free faces can set its gap. The melt's height is fixed by an assumed volume for each oxide, which the added thickness mostly repeats.", "note": "This is one small glass. Its step scatters from glass to glass by 0.6 to 1.2 V, depending on the layer, so only the mean of many is a prediction. A state's shares are as our DFT code divides it among the atoms, and another division would give other shares.", "caution": "Some of these results are doubtful; see the notes after them.", "zero_of_the_shifts": "The blank only adds HfO₂ to HfO₂, which should shift nothing, yet its vacuum step lies 0.26 ± 0.05 V from that of the stack with no layer, for an unknown cause. So the zero of these shifts is unsure by about that much, and those from the blank were mostly more negative than the measured ones. This layer's mean shift is negative from the blank and positive from the stack with no layer, so the calculation doesn't show which way it moves a threshold.", "threshold_shift_of_all_cells_V": {"mean": -0.219, "standard_error": 0.068, "cells": 127, "mean_from_the_stack_with_no_layer": 0.053}, "r2SCAN": {"vacuum_step_hafnia_less_silica_eV": -0.285, "slab_gap_eV": 2.976, "highest_filled_state_shares": {"Si": 0.0, "O": 0.94, "Hf": 0.06, "Ti": 0.0, "Dy": 0.0}, "lowest_empty_state_shares": {"Si": 0.0, "O": 0.2, "Hf": 0.05, "Ti": 0.75, "Dy": 0.0}, "threshold_shift_V": -0.876, "largest_force_left_eV_per_angstrom": 0.096, "dopants": {"Dy": {"effective_coordination_number": 5.12, "oxygen_bond_angstrom": 2.273, "share_of_its_oxygens_on_Si": 0.53, "share_of_its_oxygens_on_Hf": 0.42}, "Ti": {"effective_coordination_number": 4.81, "oxygen_bond_angstrom": 1.913, "share_of_its_oxygens_on_Si": 0.11, "share_of_its_oxygens_on_Hf": 0.79}}, "Si_O_Si_bridges": 44, "oxygens_on_one_Si": 8, "O_O_bonds": 0}, "structure_from_the_learned_potentials": {"cell_angstrom": [10.5, 10.5, 29.0], "elements": "Si Si O O Si O Si O Si Si O O O O O O Si O O Si O O Si O O O O O Si O O O O Si O O Si Si O O Si O Si Si O O Si Si O O O O O O Si O O O O O O O Si O O Si O Si Si O O Si O O O O O O Hf O Hf O O O Hf O O O O O O O Hf O O Hf O O O Hf O Hf Hf Hf Hf O Hf O Hf Hf O Hf O O O O O Hf O O Hf Hf O O Hf Hf O O O O O O O O O Hf Hf O O O Hf O Hf Hf O O O O Ti Dy O O Dy Ti O O O Ti O O Dy Dy O O Ti O", "tags": "0101000011100001110111100100111111100110000111000101011000111001111011102221111221112111112212221111212212212112212121122121211112111222112111121111111111111111111111", "positions_angstrom": [[4.026, 0.804, 5.99], [8.788, 2.859, 11.548], [7.85, 9.579, 5.144], [7.682, 6.976, 9.521], [6.425, 9.243, 5.902], [7.815, 1.216, 8.358], [9.622, 6.257, 5.819], [5.628, 2.714, 8.637], [4.177, 8.332, 10.274], [3.875, 3.973, 12.003], [0.878, 5.882, 12.351], [0.784, 2.546, 5.299], [5.471, 4.987, 5.35], [0.204, 5.222, 5.119], [9.85, 6.064, 7.438], [5.074, 7.736, 9.032], [6.907, 2.068, 9.452], [1.891, 9.426, 8.621], [6.724, 6.075, 7.411], [6.251, 6.576, 8.875], [10.49, 5.016, 9.845], [3.736, 3.78, 10.332], [10.151, 5.521, 11.403], [9.876, 7.841, 5.472], [8.093, 5.905, 5.31], [3.918, 9.928, 10.347], [2.8, 4.302, 5.238], [1.184, 4.244, 7.312], [8.888, 7.888, 10.075], [6.26, 1.315, 10.758], [1.599, 6.529, 8.384], [2.289, 1.369, 9.696], [5.219, 3.152, 12.472], [4.705, 4.035, 9.003], [5.637, 5.248, 9.557], [3.598, 0.368, 7.523], [8.024, 10.09, 8.267], [1.516, 7.961, 9.139], [5.002, 7.892, 11.577], [4.524, 2.376, 5.834], [1.084, 0.961, 5.602], [5.212, 10.276, 5.518], [9.383, 9.387, 5.714], [0.176, 0.577, 12.418], [9.307, 4.308, 12.003], [7.703, 2.416, 12.637], [1.238, 4.073, 5.7], [2.177, 0.593, 8.312], [4.113, 4.438, 7.491], [6.029, 0.687, 13.432], [6.049, 7.687, 5.503], [2.616, 7.736, 10.38], [2.629, 0.649, 5.122], [8.308, 9.401, 9.742], [6.208, 1.84, 12.332], [6.734, 9.429, 7.504], [9.28, 9.691, 7.319], [1.032, 0.646, 7.19], [8.047, 3.048, 10.094], [2.661, 3.645, 13.081], [1.399, 10.274, 11.539], [10.432, 10.447, 5.021], [4.257, 4.004, 5.934], [9.978, 1.73, 11.503], [9.279, 6.997, 11.446], [2.832, 0.465, 10.994], [3.416, 1.218, 12.233], [0.467, 5.274, 8.332], [4.437, 7.031, 12.821], [9.821, 9.783, 12.869], [2.226, 10.21, 15.612], [6.55, 6.152, 5.817], [5.49, 9.786, 23.167], [7.955, 8.367, 21.825], [2.94, 9.91, 23.28], [8.906, 1.3, 17.463], [6.984, 6.276, 16.107], [0.152, 1.262, 21.231], [10.353, 1.243, 19.025], [10.463, 9.938, 23.323], [9.791, 1.363, 22.971], [0.763, 8.277, 14.62], [0.194, 8.255, 21.24], [6.195, 0.852, 17.397], [9.558, 4.701, 22.838], [0.773, 1.136, 13.824], [6.557, 6.59, 19.689], [9.264, 6.514, 19.569], [6.478, 10.098, 19.571], [3.839, 4.536, 17.554], [3.051, 6.568, 23.208], [7.979, 4.515, 21.654], [5.009, 1.062, 18.996], [0.555, 3.026, 23.117], [8.424, 6.393, 23.298], [6.711, 9.972, 21.597], [3.907, 9.801, 18.854], [2.485, 3.295, 15.703], [5.439, 4.897, 21.249], [6.028, 7.997, 15.692], [5.519, 1.311, 21.362], [10.442, 8.409, 18.964], [4.194, 8.25, 22.719], [1.884, 3.022, 21.592], [2.196, 10.33, 17.653], [2.707, 8.277, 21.305], [1.596, 9.973, 21.674], [3.507, 1.42, 17.61], [4.246, 1.063, 22.971], [7.824, 10.066, 17.852], [3.938, 6.54, 19.18], [9.616, 8.042, 22.875], [0.364, 6.453, 23.179], [5.362, 8.35, 21.094], [2.785, 4.815, 21.364], [7.473, 9.746, 15.711], [5.772, 1.754, 23.979], [5.088, 4.793, 19.25], [9.146, 10.045, 19.494], [8.642, 2.973, 23.679], [6.92, 6.342, 21.781], [2.531, 6.203, 17.686], [8.03, 0.883, 22.25], [4.472, 2.924, 19.453], [4.314, 4.95, 22.873], [5.065, 8.185, 19.126], [1.735, 2.678, 19.57], [1.312, 10.084, 19.582], [5.503, 7.044, 14.003], [3.471, 3.027, 23.042], [0.162, 9.944, 17.438], [0.249, 4.75, 21.15], [5.024, 2.162, 15.334], [5.543, 6.779, 23.155], [2.724, 1.159, 21.45], [1.678, 6.477, 21.61], [9.415, 3.283, 16.728], [8.924, 8.162, 17.636], [6.003, 4.306, 23.659], [1.272, 4.601, 17.888], [2.696, 8.195, 15.338], [1.924, 8.181, 17.423], [7.797, 6.445, 18.009], [6.832, 2.82, 22.74], [4.236, 7.418, 16.558], [0.028, 3.922, 15.146], [10.474, 8.052, 9.673], [1.248, 6.594, 19.399], [5.96, 0.582, 15.321], [10.308, 10.079, 15.214], [1.049, 1.774, 17.38], [4.77, 9.705, 15.302], [5.959, 4.178, 15.999], [2.505, 3.016, 17.933], [2.157, 6.078, 15.568], [6.604, 4.562, 18.056], [4.144, 5.549, 12.279], [10.339, 5.015, 19.168], [3.065, 7.801, 13.342], [7.761, 3.186, 15.786], [0.887, 8.065, 12.483], [3.038, 1.607, 14.35], [9.278, 5.16, 17.481], [9.695, 3.216, 19.005], [1.652, 4.474, 14.669], [6.462, 8.314, 17.723]]}, "structure_after_r2SCAN": {"cell_angstrom": [10.5, 10.5, 29.0], "elements": "Si Si O O Si O Si O Si Si O O O O O O Si O O Si O O Si O O O O O Si O O O O Si O O Si Si O O Si O Si Si O O Si Si O O O O O O Si O O O O O O O Si O O Si O Si Si O O Si O O O O O O Hf O Hf O O O Hf O O O O O O O Hf O O Hf O O O Hf O Hf Hf Hf Hf O Hf O Hf Hf O Hf O O O O O Hf O O Hf Hf O O Hf Hf O O O O O O O O O Hf Hf O O O Hf O Hf Hf O O O O Ti Dy O O Dy Ti O O O Ti O O Dy Dy O O Ti O", "tags": "0101000011100001110111100100111111100110000111000101011000111001111011102221111221112111112212221111212212212112212121122121211112111222112111121111111111111111111111", "positions_angstrom": [[4.026, 0.804, 5.99], [8.796, 2.846, 11.468], [7.85, 9.579, 5.144], [7.674, 6.979, 9.533], [6.425, 9.243, 5.902], [7.815, 1.216, 8.358], [9.622, 6.257, 5.819], [5.628, 2.714, 8.637], [4.196, 8.312, 10.208], [3.845, 3.911, 11.862], [0.904, 5.832, 12.339], [0.784, 2.546, 5.299], [5.471, 4.987, 5.35], [0.204, 5.222, 5.119], [9.85, 6.064, 7.438], [5.069, 7.722, 8.951], [6.92, 2.087, 9.409], [1.878, 9.428, 8.598], [6.724, 6.075, 7.411], [6.254, 6.568, 8.873], [10.516, 4.996, 9.838], [3.677, 3.752, 10.212], [10.167, 5.48, 11.397], [9.876, 7.841, 5.472], [8.093, 5.905, 5.31], [3.939, 9.902, 10.297], [2.8, 4.302, 5.238], [1.184, 4.244, 7.312], [8.893, 7.88, 10.082], [6.293, 1.268, 10.658], [1.585, 6.54, 8.347], [2.312, 1.368, 9.688], [5.239, 3.15, 12.285], [4.713, 4.032, 8.973], [5.639, 5.237, 9.551], [3.598, 0.368, 7.523], [8.024, 10.09, 8.267], [1.52, 7.963, 9.108], [5.047, 7.815, 11.478], [4.524, 2.376, 5.834], [1.084, 0.961, 5.602], [5.212, 10.276, 5.518], [9.383, 9.387, 5.714], [0.131, 0.527, 12.287], [9.327, 4.269, 11.978], [7.701, 2.414, 12.542], [1.238, 4.073, 5.7], [2.177, 0.593, 8.312], [4.113, 4.438, 7.491], [6.114, 0.605, 13.221], [6.049, 7.687, 5.503], [2.632, 7.722, 10.325], [2.629, 0.649, 5.122], [8.323, 9.389, 9.728], [6.217, 1.823, 12.205], [6.734, 9.429, 7.504], [9.28, 9.691, 7.319], [1.032, 0.646, 7.19], [8.042, 3.095, 10.031], [2.61, 3.548, 12.868], [1.429, 10.27, 11.481], [10.432, 10.447, 5.021], [4.257, 4.004, 5.934], [9.966, 1.702, 11.365], [9.298, 6.946, 11.424], [2.871, 0.444, 10.966], [3.492, 1.166, 12.198], [0.467, 5.274, 8.332], [4.379, 6.96, 12.677], [9.763, 9.698, 12.594], [2.353, 10.152, 15.346], [6.55, 6.152, 5.817], [5.525, 9.762, 22.816], [7.99, 8.343, 21.473], [2.975, 9.886, 22.929], [8.965, 1.268, 17.102], [7.105, 6.335, 15.758], [0.184, 1.26, 20.878], [10.405, 1.236, 18.691], [10.498, 9.913, 22.972], [9.826, 1.339, 22.619], [0.736, 8.268, 14.428], [0.227, 8.231, 20.888], [6.273, 0.874, 17.103], [9.593, 4.676, 22.486], [0.625, 1.046, 13.738], [6.58, 6.573, 19.327], [9.287, 6.497, 19.25], [6.51, 10.087, 19.231], [3.889, 4.562, 17.228], [3.086, 6.543, 22.857], [8.014, 4.491, 21.302], [5.048, 1.054, 18.673], [0.59, 3.002, 22.766], [8.459, 6.369, 22.947], [6.746, 9.947, 21.246], [3.943, 9.802, 18.523], [2.512, 3.366, 15.451], [5.489, 4.856, 20.899], [6.071, 8.029, 15.435], [5.554, 1.287, 21.01], [10.522, 8.398, 18.627], [4.229, 8.225, 22.368], [1.919, 2.998, 21.24], [2.242, 10.345, 17.342], [2.742, 8.252, 20.953], [1.631, 9.949, 21.323], [3.568, 1.429, 17.251], [4.281, 1.039, 22.62], [7.874, 10.06, 17.583], [3.955, 6.512, 18.929], [9.652, 8.018, 22.524], [0.399, 6.429, 22.828], [5.38, 8.342, 20.73], [2.82, 4.79, 21.012], [7.615, 9.744, 15.414], [5.807, 1.729, 23.628], [5.149, 4.794, 18.897], [9.194, 10.045, 19.173], [8.677, 2.949, 23.328], [6.955, 6.317, 21.43], [2.567, 6.192, 17.433], [8.065, 0.859, 21.898], [4.543, 2.923, 19.096], [4.349, 4.926, 22.522], [5.075, 8.158, 18.753], [1.779, 2.645, 19.22], [1.356, 10.079, 19.253], [5.36, 6.878, 13.922], [3.506, 3.003, 22.691], [0.215, 9.971, 17.134], [0.282, 4.717, 20.796], [5.066, 2.191, 15.028], [5.578, 6.755, 22.804], [2.759, 1.134, 21.099], [1.713, 6.453, 21.259], [9.451, 3.252, 16.409], [9.021, 8.168, 17.283], [6.038, 4.282, 23.308], [1.312, 4.589, 17.598], [2.67, 8.162, 15.116], [1.89, 8.158, 17.161], [7.869, 6.447, 17.675], [6.867, 2.796, 22.388], [4.273, 7.51, 16.422], [0.054, 3.956, 14.837], [10.494, 8.05, 9.701], [1.261, 6.574, 19.086], [6.023, 0.634, 15.089], [10.03, 9.943, 15.014], [1.113, 1.776, 17.033], [4.898, 9.729, 15.066], [6.021, 4.26, 15.607], [2.56, 3.025, 17.588], [2.202, 6.086, 15.315], [6.644, 4.597, 17.662], [4.054, 5.494, 12.135], [10.365, 4.997, 18.844], [3.037, 7.806, 13.119], [7.793, 3.196, 15.474], [0.88, 8.054, 12.315], [2.973, 1.577, 14.286], [9.331, 5.14, 17.157], [9.71, 3.184, 18.65], [1.654, 4.519, 14.376], [6.548, 8.314, 17.411]]}, "notes_on_the_results": {"known_limit": "Where our DFT code holds a lanthanide's 4f shell in the core, it uses pslibrary's PAW files with an added f projector. That projector was set by agreement with VASP, so a repeat in VASP isn't wholly independent. "}, "run_times": ["melt and quench of 2 cells with the learned potential PET-MAD, 64 runs (166 atoms): 2,446 to 5,198 s each on 4 vCPUs (AMD EPYC, Intel Xeon).", "r²SCAN relaxation in our DFT code, 127 runs (166 atoms): 114 to 1,018 s each on 16 vCPUs (AMD EPYC, Intel Xeon).", "HSE06 single point in our DFT code, 4 runs (166 atoms): 541 to 1,932 s each on 16 vCPUs (AMD EPYC, Intel Xeon)."]}